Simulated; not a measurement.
{"formula": "LiTaO3", "space_group": "P2_13", "property": "spin–orbit splittings at the band edges", "method": {"name": "r²SCAN with spin–orbit coupling", "program": "dft", "known_error": "In our tests on 11 semiconductors with no atom heavier than tellurium, r²SCAN's split-off energies were typically 5% under the measured ones (in Carrier and Wei, arXiv:cond-mat/0403409), while its gaps are usually too narrow, and its spin splittings have had only one test against measurement (Sakano et al., arXiv:1205.3005)."}, "notes": ["The bands, and so the gap, were made self-consistent with spin–orbit coupling, with no atom moved.", "Coordinates of k are in the reciprocal axes of the conventional cell.", "The remaining notes are on the crystal's structure and ground state.", "In a wide-gap oxide of Ti, V, Nb, Ta, Mo or W, the gap in r²SCAN is typically 0 to 15% below the measured edge of absorption, by our tests."], "values": {"r²SCAN_gap_without_the_coupling_eV": 4.11, "r²SCAN_gap_with_the_coupling_eV": 4.02, "valence_top_at": "near k = (0.35, 0.35, 0)", "conduction_bottom_at": "near k = (0.17, 0, 0.04)", "valence_spin_splitting_meV": 11, "conduction_spin_splitting_meV": 28}, "measured": ["Measured on LiTaO3 (R3c): band gap 4.7 eV.", "Measured on LiTaO3 (R3c): band gap 4.5 eV (UV absorption edge)."], "structure": {"cell": {"a": 5.975}, "sites": [["Li", "4a", 0.3757, 0.3757, 0.3757], ["Ta", "4a", 0.084, 0.084, 0.084], ["O", "12b", 0.0061, 0.2781, 0.3512]], "relaxed_in": "r²SCAN", "starting_structure": "a calculated one from the Alexandria database"}, "ground_state": {"method": "r²SCAN", "program": "dft", "energy_above_hull_meV_per_atom": 48, "magnetic_order": "none"}, "notes_on_the_results": {"notes": ["Without the coupling, neither edge is a threefold level that lies clear of the other bands, so no split-off energy is given.", "Spins at the valence edge: the band's two branches lie 11 meV apart. The edge is a valley away from the k-points at which time reversal makes them meet, so it has no linear coefficient.", "Spins at the conduction edge: the band's two branches lie 28 meV apart. The edge lies 0.181 Å⁻¹ from Γ, where time reversal makes them meet, and 38 meV lower than the band there. That is more than the splitting, so the edge has been moved by something else, and no linear coefficient describes it.", "The remaining notes are on the crystal's structure and ground state.", "The crystal lies 48 meV per atom above another structure of this formula, a measured one (COD 2101846) in space group R3c."]}, "run_times": {"this_property": ["r²SCAN+SOC single point with band energies (20 atoms, 54 k-points, with a search for the band edges over many further k-points): 30 s on 16 vCPUs (AMD EPYC)."]}}